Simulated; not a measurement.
{"formula": "Ag2CrV2S6", "space_group": "C2/m", "property": "phonon spectrum", "method": {"name": "harmonic phonons by finite displacements in r²SCAN", "program": "Our DFT code for the forces and phonopy 4.13 for the interpolation, with our own scripts for the force constants and sums", "known_error": "In our tests of r²SCAN, 11 of 136 crystals with a measured structure had an imaginary mode, and in 7 crystals whose lowest mode was at 20i to 73i cm⁻¹, VASP's lay within 9 cm⁻¹ of it."}, "notes": ["The force constants are from frozen waves at 6 distinct wavevectors, on a superlattice that is at least 11 Å across.", "The zone's boundary is listed only where a wave doubles the cell.", "The dispersion's lines are in the reciprocal axes of the conventional cell, and run from Γ up to the wave that doubles the primitive cell. A point with * is interpolated, which is least sure for the lowest branches, and can make a real mode imaginary. Without the LO–TO splitting, its longitudinal modes may be too low at ζ = 0, and any interpolated point is less sure.", "A negative frequency is an imaginary one.", "Wavevectors q are in the reciprocal axes of the conventional cell. After ≡ comes the shortest equivalent one.", "The remaining notes are on the crystal's structure and ground state.", "r²SCAN can choose the wrong magnetic order, or give one to a crystal that really has none."], "caution": "Some of these results are doubtful; see the notes after them.", "structure": {"cell": {"a": 5.839, "b": 10.261, "c": 7.54, "beta": 104.27}, "sites": [["Ag", "4g", 0, 0.1646, 0], ["Cr", "2c", 0, 0, 0.5], ["V", "4h", 0, 0.3583, 0.5], ["S", "4i", 0.3922, 0, 0.703], ["S", "8j", 0.1058, 0.1708, 0.3228]], "relaxed_in": "r²SCAN", "starting_structure": "a calculated one from the Alexandria database"}, "values": {"has_imaginary_modes": true, "most_imaginary_frequency_cm-1": -134, "most_imaginary_at": "Γ", "highest_frequency_cm-1": 426, "optical_frequencies_at_gamma_cm-1": [-134, 37, 39, 57, 59, 104, 148, 156, 180, 188, 206, 208, 208, 240, 246, 255, 276, 287, 289, 297, 298, 304, 308, 312, 362, 367, 369, 382, 389, 426], "frequencies_at_zone_boundary_cm-1": {"q = (1, 0, 0) ≡ (0, 1, 0)": [-113, 33, 41, 42, 46, 69, 100, 107, 112, 128, 132, 177, 184, 186, 202, 219, 247, 249, 253, 262, 282, 286, 293, 298, 317, 319, 321, 361, 376, 389, 390, 399, 402], "q = (1, 0, 1/2) ≡ (0, 1, 1/2)": [-56, 38, 46, 46, 72, 103, 110, 111, 121, 127, 136, 151, 176, 192, 202, 211, 248, 249, 251, 269, 276, 285, 286, 296, 317, 319, 326, 372, 379, 381, 386, 398, 408], "q = (0, 0, 1/2)": [-53, 12, 14, 39, 42, 46, 46, 119, 123, 131, 148, 174, 180, 195, 210, 214, 244, 246, 255, 279, 279, 285, 296, 298, 302, 307, 318, 360, 365, 368, 381, 403, 426], "q = (1/2, 1/2, 1/2)": [33, 36, 45, 46, 88, 104, 112, 123, 127, 132, 158, 162, 182, 186, 242, 247, 253, 255, 262, 269, 276, 286, 293, 295, 310, 316, 321, 356, 365, 392, 399, 407, 410], "q = (1/2, 1/2, 0)": [37, 39, 45, 45, 77, 88, 112, 131, 137, 148, 150, 160, 170, 190, 241, 245, 253, 254, 264, 272, 277, 286, 293, 296, 311, 314, 319, 370, 370, 387, 393, 403, 409]}, "dispersion_cm-1": {"(ζ, 0, 0)": {"ζ = 0": [-134, 0, 0, 0, 37, 39, 57, 59, 104, 148, 156, 180, 188, 206, 208, 208, 240, 246, 255, 276, 287, 289, 297, 298, 304, 308, 312, 362, 367, 369, 382, 389, 426], "ζ = 1/2*": [36, 40, 42, 46, 69, 99, 113, 119, 122, 145, 153, 168, 185, 207, 216, 247, 249, 258, 266, 273, 277, 284, 290, 305, 306, 316, 317, 368, 375, 382, 398, 398, 413], "ζ = 1": [-113, 33, 41, 42, 46, 69, 100, 107, 112, 128, 132, 177, 184, 186, 202, 219, 247, 249, 253, 262, 282, 286, 293, 298, 317, 319, 321, 361, 376, 389, 390, 399, 402]}, "(0, ζ, 0)": {"ζ = 0": [-134, 0, 0, 0, 37, 39, 57, 59, 104, 148, 156, 180, 188, 206, 208, 208, 240, 246, 255, 276, 287, 289, 297, 298, 304, 308, 312, 362, 367, 369, 382, 389, 426], "ζ = 1/2*": [-114, 25, 35, 40, 42, 44, 74, 106, 109, 130, 150, 153, 176, 188, 210, 230, 244, 251, 257, 272, 274, 291, 292, 301, 312, 315, 316, 365, 369, 374, 388, 394, 416], "ζ = 1": [-113, 33, 41, 42, 46, 69, 100, 107, 112, 128, 132, 177, 184, 186, 202, 219, 247, 249, 253, 262, 282, 286, 293, 298, 317, 319, 321, 361, 376, 389, 390, 399, 402]}, "(0, 0, ζ)": {"ζ = 0": [-134, 0, 0, 0, 37, 39, 57, 59, 104, 148, 156, 180, 188, 206, 208, 208, 240, 246, 255, 276, 287, 289, 297, 298, 304, 308, 312, 362, 367, 369, 382, 389, 426], "ζ = 1/4*": [-102, 7, 9, 38, 38, 52, 53, 70, 113, 148, 151, 180, 182, 199, 209, 213, 242, 246, 255, 277, 283, 287, 297, 298, 301, 310, 313, 361, 366, 369, 381, 397, 426], "ζ = 1/2": [-53, 12, 14, 39, 42, 46, 46, 119, 123, 131, 148, 174, 180, 195, 210, 214, 244, 246, 255, 279, 279, 285, 296, 298, 302, 307, 318, 360, 365, 368, 381, 403, 426]}}, "density_of_states": {"bin_width_cm-1": 25, "percent_of_modes": [0, 12, 2, 4, 6, 6, 5, 5, 3, 7, 9, 10, 10, 0, 6, 6, 6, 0], "percent_imaginary": 0.9}, "mean_frequency_cm-1": null, "zero_point_energy_meV_per_atom": null, "vibrational_entropy_J_per_K_mol_atoms": null, "isochoric_heat_capacity_J_per_K_mol_atoms": null}, "ground_state": {"method": "r²SCAN", "program": "our DFT code", "energy_above_hull_meV_per_atom": 34, "magnetic_order": "antiferromagnetic"}, "notes_on_the_results": {"notes": ["With so small a gap the electrons are smeared by 0.15 eV, as a metal's are, which can put some of them across it.", "The band gap in r²SCAN is too small for Born charges, so the LO–TO splitting is left out near Γ, and the top of each band of modes may be too low. So may the highest frequency, and any gap between the bands may be too wide or not be real.", "There are imaginary modes at 4 of the 6 wavevectors that were calculated. The lowest calculated mode is 134i cm⁻¹ at Γ. It has 42% of its kinetic energy on S, 36% on Cr and 22% on V. Cr moves furthest. So the crystal would distort at 0 K, unless zero-point motion prevents it. Heat can make such a structure stable, which harmonic phonons can't show.", "The sums over the modes don't count as values, since they need every mode to be real. With every imaginary mode, which is 0.9% of all, taken as a real one of the same size, the sums over the zone give a mean frequency of 223 cm⁻¹, a zero-point energy of 41.5 meV per atom, and at 298 K an entropy of 29.9 and a heat capacity of 22.2 J/(K·mol of atoms). The lowest gap in the spectrum runs from 326 to 356 cm⁻¹.", "The forces are those of its calculated antiferromagnetic order at 0 K.", "The remaining notes are on the crystal's structure and ground state.", "Calculated moments can open a gap as narrow as this crystal's in one that is really a metal, as r²SCAN's do in TaSe₂, though a real gap may also be wider."]}, "run_times": {"this_property": ["Our DFT code, r²SCAN single point, 90 runs (spin-polarised): from 24 s (22 atoms, 160 k-points) to 11 min (44 atoms, 80 k-points) on 16 vCPUs, summing to 4.7 h.", "phonopy, phonon spectrum and thermal properties from given force constants (11 atoms): 2 s on 4 vCPUs (AMD EPYC).", "phonopy, phonon density of states from given force constants (11 atoms): 1 s on 4 vCPUs (AMD EPYC).", "phonopy, phonon dispersion from given force constants (11 atoms): 1 s on 4 vCPUs (AMD EPYC).", "Together these used 74 vCPU-hours."]}}